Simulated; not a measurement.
{"formula": "Ca3P2", "space_group": "C2/m", "property": "lattice thermal conductivity", "of": {"temperature_K": 300}, "method": {"name": "the phonons' Boltzmann equation with three-phonon, four-phonon and isotope scattering, and wave-like tunnelling between branches, on forces from r²SCAN+rVV10", "program": "The DFT code, phono3py 4.13 and FourPhonon 1.3, with our own scripts for the force constants", "known_error": "In our test of r²SCAN near 300 K on 44 crystals that are bonded in three dimensions, it lay typically 13% above single crystals' measured values and 50% above polycrystals', and one in ten was off by a factor of 2."}, "notes": ["The conductivity is a mean over directions, for the perfect lattice as it is at 0 K, whether or not that survives to this temperature.", "The force constants were fitted to the forces in 92 randomly displaced supercells, with Born charges found by perturbation theory with r²SCAN.", "The strongest bonds set the cubic forces' share, which says little of a loosely held atom.", "The carriers' medians are weighted by the heat that each mode carries, and that of the free path needn't be the product of the other two. These medians follow whichever modes still carry the heat, so more scattering can raise them.", "Branches are counted from the lowest at each wavevector.", "The phonons' mesh has 450 wavevectors, and a listed mode's share of the heat is that of all its equivalent wavevectors together. The modes nearest Γ also stand for the longer waves that the mesh misses, so their shares, and those of the lowest frequencies, depend on the mesh.", "Tunnelling between branches is in the conductivity, and is left out of the shares of the heat and of the medians.", "An element's sites are numbered in the order in which the structure lists them.", "Wavevectors q are in the reciprocal axes of the conventional cell.", "The remaining notes are on the crystal's structure and ground state.", "The gap in r²SCAN+rVV10 is typically 20 to 30% too narrow, by our tests."], "structure": {"cell": {"a": 16.991, "b": 4.459, "c": 10.763, "beta": 98.31}, "sites": [["Ca", "2a", 0, 0, 0], ["Ca", "4i", 0.0278, 0, 0.6596], ["Ca", "4i", 0.2945, 0, 0.3728], ["Ca", "4i", 0.3265, 0, 0.0271], ["Ca", "4i", 0.3705, 0, 0.712], ["P", "4i", 0.1395, 0, 0.4831], ["P", "4i", 0.182, 0, 0.1369], ["P", "4i", 0.4666, 0, 0.186]], "relaxed_in": "r²SCAN+rVV10", "starting_structure": "a calculated one from the Open Quantum Materials Database"}, "values": {"conductivity_W_per_m_K": 2.8, "conductivity_by_axis_W_per_m_K": {"a": 2.6, "b": 3.0, "c": 2.6}, "principal_conductivities_W_per_m_K": [2.5, 2.8, 3.0], "isotopically_pure_conductivity_W_per_m_K": 2.8, "conductivity_in_100_nm_grains_W_per_m_K": 2.0, "conductivity_by_axis_within_one_100_nm_grain_W_per_m_K": {"a": 1.9, "b": 2.1, "c": 2.0}, "frequency_below_which_heat_is_carried_in_100_nm_grains_cm-1": {"50%": 69, "90%": 186}, "percent_of_heat_by_the_lowest_three_branches_in_100_nm_grains": 52, "lattice_thermal_diffusivity_mm2_per_s": 2.0, "isochoric_heat_capacity_MJ_per_m3_K": 1.42, "heat_carriers": {"median_free_path_nm": 30, "median_speed_km_per_s": 3.4, "median_lifetime_ps": 7.9, "percent_of_heat_capacity_that_carries_half_the_heat": 0.62}, "frequency_below_which_heat_is_carried_cm-1": {"50%": 51, "90%": 158}, "percent_of_heat_by_frequency_cm-1": {"0 to 25": 10, "25 to 50": 37, "50 to 75": 19, "75 to 100": 12, "100 to 125": 6, "125 to 150": 5, "150 to 175": 3, "175 to 200": 3, "200 to 225": 1, "over 225": 4}, "percent_of_heat_by_branch": {"1": 15, "2": 31, "3": 20, "4": 8, "5": 4, "6": 2, "7 to 45": 21}, "modes_that_carry_the_most_heat": [{"branch": 2, "at": "q = (0, 1/15, 0)", "equivalent_wavevectors": 2, "frequency_cm-1": 20, "speed_km_per_s": 4.0, "lifetime_ps": 120, "percent_of_heat": 4.8}, {"branch": 2, "at": "q = (1/3, 0, 0)", "equivalent_wavevectors": 2, "frequency_cm-1": 26, "speed_km_per_s": 3.9, "lifetime_ps": 71, "percent_of_heat": 4.2}, {"branch": 3, "at": "q = (0, 0, 1/5)", "equivalent_wavevectors": 2, "frequency_cm-1": 41, "speed_km_per_s": 6.4, "lifetime_ps": 24, "percent_of_heat": 3.7}, {"branch": 2, "at": "q = (0, 1/15, 1/5)", "equivalent_wavevectors": 4, "frequency_cm-1": 29, "speed_km_per_s": 3.8, "lifetime_ps": 34, "percent_of_heat": 2.9}, {"branch": 3, "at": "q = (0, 1/15, 0)", "equivalent_wavevectors": 2, "frequency_cm-1": 30, "speed_km_per_s": 6.0, "lifetime_ps": 27, "percent_of_heat": 2.6}, {"branch": 2, "at": "q = (1/3, 1/15, −1/5)", "equivalent_wavevectors": 4, "frequency_cm-1": 38, "speed_km_per_s": 3.9, "lifetime_ps": 27, "percent_of_heat": 2.4}, {"branch": 3, "at": "q = (1/3, 1/15, 0)", "equivalent_wavevectors": 4, "frequency_cm-1": 51, "speed_km_per_s": 5.9, "lifetime_ps": 11, "percent_of_heat": 2.2}, {"branch": 1, "at": "q = (0, 1/15, 1/5)", "equivalent_wavevectors": 4, "frequency_cm-1": 27, "speed_km_per_s": 3.4, "lifetime_ps": 26, "percent_of_heat": 1.8}], "heat_capacity_weighted_anharmonic_linewidth_percent_of_frequency": 2.7, "cubic_forces_at_classical_thermal_displacements_percent_of_harmonic": 18, "four_phonon_percent_of_heat_carrying_phonons_scattering": 10, "tunnelling_percent_of_conductivity": 13}, "ground_state": {"method": "r²SCAN+rVV10", "program": "dft", "energy_above_hull_meV_per_atom": 0, "magnetic_order": "none"}, "notes_on_the_results": {"notes": ["The direction of the lowest principal value lies 36° from a.", "The conductivity would be 11% higher without four-phonon scattering, and unchanged in the relaxation-time approximation.", "Our own correction for the longest sound waves, which phono3py's mesh samples poorly, gives 13% of the conductivity.", "The grains' walls are taken to scatter every phonon. The conductivity in grains includes 0.37 W/(m K) of tunnelling, which was calculated again with the walls' scattering added to the modes' widths. The values by axis within one grain include tunnelling.", "Tunnelling isn't calculated again for the mean values without four-phonon scattering and with one isotope of each element, but is held at 0.36 W/(m K).", "By the fitted force constants, the lowest optical mode at Γ is 57 cm⁻¹, with 70% of its kinetic energy on Ca (38% on Ca3 and 17% on Ca2) and 30% on P (25% on P3); and the lowest mode of the waves that double the cell, at q = (0, 0, 1/2), is 46 cm⁻¹, moving the atoms mostly along a, with 76% of its kinetic energy on Ca (37% on Ca3 and 28% on Ca2) and 24% on P (20% on P1). A mode can be low because its atoms are heavy, so these shares needn't show which atom is held most loosely.", "A separate calculation of its harmonic spectrum, by frozen waves, found no imaginary mode at its own wavevectors."]}, "run_times": {"this_property": ["Drawing of randomly displaced supercells: 1 s on 4 vCPUs (AMD EPYC).", "r²SCAN+rVV10 single point, 96 runs: from 10 s (45 atoms, 8 k-points) to 33 s (75 atoms, 9 k-points) on 16 vCPUs (AMD EPYC), summing to 26 min.", "r²SCAN DFPT permittivity and Born charges with their ground state (15 atoms, 48 k-points, further k-points of its own for the field's response): 29 s on 16 vCPUs (AMD EPYC).", "phono3py and FourPhonon, phonon Boltzmann transport with three-phonon scattering and randomly sampled four-phonon processes, after a fit of force constants to given forces (15 atoms, 450 three-phonon q-points): 6.6 min on 16 vCPUs (AMD EPYC).", "Together these used 8.8 vCPU-hours."]}}